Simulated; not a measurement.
{"formula": "MgO", "space_group": "P6_3/mmc", "property": "band gap under pressure", "method": {"name": "r²SCAN, from cells of slightly less and more volume with the shape and atoms relaxed, at 0 K", "program": "dft", "known_error": "In our tests of r²SCAN on nine mostly stiff crystals without moments, the gap's dE/d ln V was on average 1.0 eV from the measured one and its dE/dP 7 meV per GPa, though a soft crystal's error per GPa can be many times that."}, "notes": ["The remaining notes are on the crystal's structure and ground state.", "The gap in r²SCAN is typically 20 to 30% too narrow, by our tests."], "structure": {"cell": {"a": 3.484, "c": 4.186}, "sites": [["Mg", "2c", "1/3", "2/3", 0.25], ["O", "2d", "1/3", "2/3", 0.75]], "relaxed_in": "r²SCAN", "starting_structure": "a calculated one from the Open Quantum Materials Database"}, "values": {"gap_slope_with_pressure_meV_per_GPa": 38.5, "gap_slope_with_log_volume_eV": -5.3, "least_direct_gap_slope_with_log_volume_eV": -5.3, "hydrostatic_bulk_modulus_GPa": 137}, "measured": ["Measured on MgO (Fm-3m): bulk modulus 159.9 GPa (isothermal, acoustic).", "Measured on MgO (Fm-3m): bulk modulus 163 GPa (300 K, adiabatic)."], "ground_state": {"method": "r²SCAN", "program": "dft", "energy_above_hull_meV_per_atom": 62, "band_gap_eV": 4.09, "magnetic_order": "none"}, "notes_on_the_results": {"notes": ["With 2% less and more volume (steps of 0.02 in ln V), and the shape and atoms relaxed, the pressure changes by +2.86 and −2.64 GPa, which is a bulk modulus of 137 GPa. Each 1% of volume changes a by 0.35% and c by 0.30%.", "The r²SCAN gap changes by +107 meV when squeezed and by −105 meV when stretched, so dE/d ln V is −5.30 eV and dE/dP is 38.5 meV per GPa.", "The gap stays direct, so the least direct gap has nearly the same slope.", "The remaining notes are on the crystal's structure and ground state.", "The crystal lies 62 meV per atom above another structure of this formula, a measured one (COD 9006768) in space group Fm-3m."]}, "run_times": {"this_property": ["r²SCAN relaxation in a fixed cell, 5 runs (4 atoms, 1,089 k-points, 1 step): 6 to 7 s each on 4 vCPUs (AMD EPYC), summing to 31 s.", "r²SCAN single point with band energies, 3 runs (4 atoms, 294 k-points): from 5 s to 6 s (both of those: bands at 68 k-points) on 4 vCPUs (AMD EPYC), summing to 16 s.", "Together these used 3.1 vCPU-minutes."]}}